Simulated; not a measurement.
{"formula": "Ba3Ir4Si16", "space_group": "I4/mmm", "property": "electric field gradients and quadrupole couplings", "method": {"name": "r²SCAN", "program": "dft", "known_error": "These runs use's own PAW data, which differ from the ground state's."}, "notes": ["The gradients are for atoms at rest. Vzz is the tensor's principal value of largest size. A coupling is the size of eQVzz/h, for the isotope's tabulated quadrupole moment Q (Stone, IAEA, INDC(NDS)-0833, 2021). A site's number counts its element's sites in the structure's order.", "Spin–orbit coupling is left out, which can move the gradients at and beside Ir. In our tests it moved some heavy elements' by next to nothing, and Bi's in Bi₂Se₃ by over half."], "structure": {"cell": {"a": 6.232, "c": 22.178}, "sites": [["Ba", "2a", 0, 0, 0], ["Ba", "4d", 0, 0.5, 0.25], ["Ir", "8g", 0, 0.5, 0.09], ["Si", "4e", 0, 0, 0.1963], ["Si", "4e", 0, 0, 0.3072], ["Si", "8j", 0.2233, 0.5, 0], ["Si", "16m", 0.2438, 0.2438, 0.1331]], "relaxed_in": "r²SCAN", "starting_structure": "a guess, made by putting other elements into another crystal's structure, and relaxing or resizing it with learned potentials"}, "values": {"sites": {"Ba1": {"Vzz_1e21_V_per_m2": 3.15, "asymmetry": 0.0, "isotope": "137Ba", "quadrupole_coupling_size_MHz": 18.0, "highest_NQR_line_MHz": 8.99}, "Ba2": {"Vzz_1e21_V_per_m2": -3.16, "asymmetry": 0.0, "isotope": "137Ba", "quadrupole_coupling_size_MHz": 18.0, "highest_NQR_line_MHz": 9.01}, "Ir": {"Vzz_1e21_V_per_m2": -9.6, "asymmetry": 0.34, "Vzz_axis": "at right angles to c", "isotope": "191Ir", "quadrupole_coupling_size_MHz": 189, "highest_NQR_line_MHz": 96.4}, "Si1": {"Vzz_1e21_V_per_m2": 0.37, "asymmetry": 0.0}, "Si2": {"Vzz_1e21_V_per_m2": -0.1, "asymmetry": 0.0}, "Si3": {"Vzz_1e21_V_per_m2": 0.91, "asymmetry": 0.73}, "Si4": {"Vzz_1e21_V_per_m2": 5.93, "asymmetry": 0.7}}}, "ground_state": {"method": "r²SCAN", "program": "dft", "energy_above_hull_meV_per_atom": 83, "magnetic_order": "none"}, "notes_on_the_results": {"notes": ["By Löwdin's projections in the DFT code, Ir's d orbitals hold 8.12 electrons, and dxy + dx²−y² − (dxz + dyz)/2 − dz² is +0.06, with z along the axis of Vzz. These counts move charge from anions to cations, so they compare only between sites with like neighbours, and to about 0.03 electron. A positive imbalance makes Vzz more positive, but uneven p orbitals, which aren't counted, often outweigh it.", "The gradient at Ir is less sure than the known error says.", "At Ba1, Ba2, Si1, Si2, Si3 and Si4, a coarser mesh of k-points may change the gradient by up to a quarter, or by 0.04 × 10²¹ V/m² where it is small."]}, "run_times": {"this_property": ["r²SCAN single point with electric field gradients (23 atoms, 400 k-points): 1.9 min on 4 vCPUs (Intel Xeon).", "r²SCAN single point with electric field gradients on a coarser k-mesh as a check (23 atoms, 243 k-points): 33 s on 4 vCPUs (Intel Xeon).", "r²SCAN single point (23 atoms, 243 k-points): 16 s on 16 vCPUs (Intel Xeon).", "Together these used 14 vCPU-minutes."]}}